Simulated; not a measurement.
{"formula": "MnPd6Cu5", "space_group": "Cmmm", "property": "magnetic ground state among collinear orders", "method": {"name": "r²SCAN", "program": "dft", "known_error": "On metals of V to Ni other than oxides and halides in our tests, it told rightly whether a magnet has a net moment or is an antiferromagnet in 82 of 96, made strong magnets' net moments 14% too large on average, and gave moments to 13 of 22 that have no magnetic order. Its competing phases and elements may have used any of our builds. Put on one zero, their energies agreed within 0.13 meV per atom in nine of ten, but about one magnetic run in fifty ended in another state."}, "notes": ["The moments are spins alone, and a site's is that within a sphere whose radius is about 0.4 of its atom's shortest bond.", "A label such as Pd1 counts that element's sites, in the structure's order.", "Plain r²SCAN's moments in the antiferromagnetic metals that we tested were about right where the measured ones are large, but 1 to 2 μB too high where those are about 2 μB or less. Plain r²SCAN also gives moments, small or large, to many metals that have no magnetic order."], "caution": "Some of these results are doubtful; see the notes after them.", "values": {"magnetic_order": "antiferromagnetic", "kind_of_order_is_decided_in_this_method": true, "net_moment_μB_per_formula_unit": 0.0, "site_moments_μB": {"Mn": [4.1, -4.1], "Pd1": [0.08, -0.08], "Pd2": [0.04, -0.04]}, "list_of_orders": [{"order": "the ground state's order (spins opposed in none of the Mn–Mn pairs at 4.24 Å, all at 6.01 Å and all at 6.70 Å)", "energy_meV_per_magnetic_atom": -12.3}, {"order": "spins opposed in none of the Mn–Mn pairs at 4.24 Å, all at 6.01 Å and none at 6.70 Å", "energy_meV_per_magnetic_atom": -7.1}, {"order": "spins opposed in all of the Mn–Mn pairs at 4.24 Å, all at 6.01 Å and half at 6.70 Å", "energy_meV_per_magnetic_atom": -4.9}, {"order": "spins opposed in all of the Mn–Mn pairs at 4.24 Å, none at 6.01 Å and half at 6.70 Å", "energy_meV_per_magnetic_atom": -0.7}, {"order": "parallel spins", "energy_meV_per_magnetic_atom": 0}]}, "structure": {"cell": {"a": 4.237, "b": 12.702, "c": 6.01}, "sites": [["Mn", "2a", 0, 0, 0], ["Pd", "4l", 0, 0.5, 0.2538], ["Pd", "8n", 0, 0.1685, 0.2524], ["Cu", "2d", 0, 0, 0.5], ["Cu", "4i", 0, 0.3334, 0], ["Cu", "4j", 0, 0.3347, 0.5]], "relaxed_in": "r²SCAN", "starting_structure": "a calculated one from the Open Quantum Materials Database"}, "ground_state": {"method": "r²SCAN", "program": "dft", "energy_above_hull_meV_per_atom": 0}, "notes_on_the_results": {"notes": ["By their coarse meshes of k-points, the list's energies can be several meV off.", "Spins are parallel out to 4.24 Å, and opposed in all of the Mn–Mn pairs at 6.01 Å and in all at 6.70 Å.", "This is the lowest state found from six collinear starts. The list's distances and energies, per Mn, are from rougher runs with fewer k-points, on the structure relaxed from parallel spins. With the full k-points, and relaxed only where that promised a gain, this state lies 11.1 meV per Mn below parallel spins. Relaxing this order promised next to no gain, so its structure is the one to which the parallel start relaxed. The list leaves out further states, from +4.5 up."]}}